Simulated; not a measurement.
{"formula": "CuTi3Sn2(PO4)6", "space_group": "P1", "property": "relaxed structure and formation energy", "method": {"name": "r²SCAN+U (U = 1.4 eV on Ti)", "program": "dft", "known_error": "On oxides and halides with a U in our tests, it missed measured formation enthalpies by 0.03 eV per atom and volumes by 1% on average. Its competing phases and elements may have used any of our builds. Put on one zero, their energies agreed within 0.13 meV per atom in nine of ten, but about one magnetic run in fifty ended in another state."}, "notes": ["A learned potential took the relaxation's first steps, and DFT finished it. No distortion of lower symmetry was looked for, except any that an order of spins or orbitals brings, so the crystal may be unstable against one.", "The values with spin–orbit coupling rest on a further run, with no atom moved and the spins started along c. All the others leave it out.", "The hull is built from a list of measured and predicted phases of these elements, in the same method. Most of those were relaxed by a learned potential and then loosely by DFT, which in a few left the potential's cell as it was.", "The energies of the metals with a U, and of O₂, F₂ and Cl₂, each have a shift that is fitted to measured formation enthalpies.", "A label such as Ti1 counts that element's sites, in the structure's order.", "r²SCAN binds monovalent Cu in oxides too weakly against divalent Cu and the metal, by about 0.1 eV for each Cu atom in our test against measurement. So it makes Cu₂O unstable against CuO and Cu, though the real one is stable.", "r²SCAN+U can choose the wrong magnetic order, or give one to a crystal that really has none."], "caution": "Some of these results are doubtful; see the notes after them.", "values": {"formation_energy_eV_per_atom": -2.521, "energy_above_hull_meV_per_atom": 42, "band_gap_eV": 1.02, "gap_is_direct": false, "least_direct_gap_eV": 1.04, "density_g_per_cm3": 3.61, "volume_Å3_per_atom": 12.98, "magnetic_order": "ferromagnetic", "kind_of_order_is_decided_in_this_method": false, "net_moment_μB_per_formula_unit": 1.0, "formation_energy_with_spin_orbit_eV_per_atom": -2.519, "band_gap_with_spin_orbit_eV": 1.02, "dimensions_of_bonding": 3, "is_polar": true, "nearest_neighbours_Å": {"P–O": 1.5, "Ti–O": 1.84, "Cu–O": 1.9, "Sn–O": 2.13}, "neighbours": {"Cu": "6 O (4 at 1.90 to 2.04 and 2 at 2.35 to 2.43 Å) [CuO₆ octahedron, uneven bonds, angles 71 to 109°]", "Ti1 and Ti2": "6 O at 1.89 to 2.01 Å [TiO₆ octahedron, angles 86 to 93°]", "Ti3": "6 O (3 at 1.84 to 1.85 and 3 at 2.08 to 2.16 Å) [TiO₆ octahedron, uneven bonds, angles 73 to 103°]", "Sn1": "3 O (1 at 2.13, 1 at 2.15 and 1 at 2.21 Å) [SnO₃ trigonal pyramid]", "Sn2": "3 O (1 at 2.25, 1 at 2.26 and 1 at 2.27 Å) [SnO₃, with angles of 68, 69 and 70°]", "P1, P2, P3, P4, P5 and P6": "4 O at 1.50 to 1.57 Å", "O1, O2, O3, O6, O8, O9, O10, O11, O12, O13, O14, O16, O17, O19 and O23": "1 P at 1.51 to 1.57 Å and 1 Ti at 1.84 to 2.01 Å (P–O–Ti 144 to 159°)", "O4 and O7": "1 P at 1.54 Å, 1 Sn at 2.13 to 2.15 Å and 1 Cu at 2.35 to 2.43 Å", "O5, O20 and O22": "1 P at 1.50 to 1.51 Å and 1 Cu at 1.90 to 2.02 Å (P–O–Cu 124 to 135°)", "O15, O18 and O24": "1 P at 1.56 Å, 1 Ti at 2.08 to 2.16 Å and 1 Sn at 2.25 to 2.27 Å", "O21": "1 P at 1.56 Å, 1 Cu at 2.04 Å and 1 Sn at 2.21 Å"}, "shortest_distances_of_other_pairs_Å": {"Cu–Sn": 3.11, "Ti–Sn": 3.24}, "lowest_mixture_of_other_formulas": [{"formula": "Ti4Sn(PO4)6", "space_group": "R-3", "share_of_atoms": 0.729, "formation_energy_eV_per_atom": -2.755, "structure_is_by_analogy": true}, {"formula": "Sn5(PO4)6", "space_group": "R-3", "share_of_atoms": 0.243, "formation_energy_eV_per_atom": -2.275, "structure_is_by_analogy": true}, {"formula": "Cu", "share_of_atoms": 0.028}], "energy_above_that_mixture_meV_per_atom": 42}, "structure": {"cell": {"a": 8.279, "b": 8.363, "c": 9.074, "alpha": 62.79, "beta": 63.97, "gamma": 60.42}, "sites": [["Cu", "1a", 0, 0, 0], ["Ti", "1a", 0.3263, 0.3005, 0.0733], ["Ti", "1a", 0.5347, 0.5082, 0.4543], ["Ti", "1a", 0.838, 0.8077, 0.5479], ["Sn", "1a", 0.1471, 0.1254, 0.5993], ["Sn", "1a", 0.7112, 0.6622, 0.9657], ["P", "1a", 0.1463, 0.4091, 0.763], ["P", "1a", 0.2154, 0.9039, 0.261], ["P", "1a", 0.4396, 0.6836, 0.7609], ["P", "1a", 0.6423, 0.2023, 0.2604], ["P", "1a", 0.7087, 0.1139, 0.7731], ["P", "1a", 0.9313, 0.6136, 0.2564], ["O", "1a", 0.0504, 0.8819, 0.4339], ["O", "1a", 0.1357, 0.4648, 0.2123], ["O", "1a", 0.1579, 0.413, 0.9239], ["O", "1a", 0.1597, 0.2101, 0.7843], ["O", "1a", 0.1872, 0.8715, 0.1242], ["O", "1a", 0.2164, 0.1052, 0.2095], ["O", "1a", 0.2403, 0.8472, 0.78], ["O", "1a", 0.2942, 0.4721, 0.6008], ["O", "1a", 0.4061, 0.7523, 0.3017], ["O", "1a", 0.4411, 0.5034, 0.9166], ["O", "1a", 0.4959, 0.1885, 0.2109], ["O", "1a", 0.503, 0.6473, 0.5904], ["O", "1a", 0.5291, 0.1318, 0.9249], ["O", "1a", 0.5459, 0.3825, 0.3168], ["O", "1a", 0.5923, 0.7521, 0.746], ["O", "1a", 0.6746, 0.2658, 0.6038], ["O", "1a", 0.6764, 0.0242, 0.4254], ["O", "1a", 0.7825, 0.9133, 0.7492], ["O", "1a", 0.7846, 0.5211, 0.3135], ["O", "1a", 0.8249, 0.2073, 0.1171], ["O", "1a", 0.8743, 0.123, 0.805], ["O", "1a", 0.8893, 0.7946, 0.1067], ["O", "1a", 0.9119, 0.6533, 0.4176], ["O", "1a", 0.9432, 0.5621, 0.7406]], "relaxed_in": "r²SCAN+U (U = 1.4 eV on Ti)", "before_relaxation": {"source": "a calculated one from the Alexandria database", "space_group": "R3", "cell": {"a": 8.502, "c": 23.37}, "sites": [["Cu", "3a", 0, 0, 0], ["Ti", "3a", 0, 0, 0.1841], ["Ti", "3a", 0, 0, 0.4872], ["Ti", "3a", 0, 0, 0.6935], ["Sn", "3a", 0, 0, 0.3242], ["Sn", "3a", 0, 0, 0.8652], ["P", "9b", 0.0036, 0.292, 0.0883], ["P", "9b", 0.0538, 0.6725, 0.2569], ["O", "9b", 0.0042, 0.8269, 0.2502], ["O", "9b", 0.0173, 0.1939, 0.4385], ["O", "9b", 0.0555, 0.208, 0.7409], ["O", "9b", 0.083, 0.2372, 0.0391], ["O", "9b", 0.1491, 0.6719, 0.2014], ["O", "9b", 0.163, 0.4648, 0.8101], ["O", "9b", 0.1741, 0.718, 0.3102], ["O", "9b", 0.1805, 0.7237, 0.5967]]}}, "notes_on_the_results": {"notes": ["The crystal's relaxation began in space group R3 with 36 atoms in the primitive cell, and didn't keep that symmetry.", "Through its 6 O, Cu shares a face with 1 Sn, and corners with 6 P. Through their 6 O, Ti1 and Ti2 each share corners with 6 P. Through its 6 O, Ti3 shares a face with 1 Sn, and corners with 6 P. Through its 3 O, Sn1 shares a face with 1 Cu, and corners with 3 P. Through its 3 O, Sn2 shares a face with 1 Ti, and corners with 3 P. Through their 4 O, P1, P3 and P5 each share corners with 1 Cu, 3 Ti and 2 Sn. Through their 4 O, P2, P4 and P6 each share corners with 1 Cu and 3 Ti.", "The formation energy is relative to fcc Cu, Ti's fitted energy, grey Sn, black P (measured enthalpies usually start from red P or else from white P, which lies higher) and O₂'s fitted energy.", "No other structure of this formula was found to lie lower.", "The magnetic order is undecided, since the lowest states are too close to rank with confidence. The spins lie 8.3 Å or more apart and hardly couple, so they would be paramagnetic at all but the lowest temperatures.", "The starting structure's symmetry leaves electrons in a partly filled degenerate level, so strains that split it were tried too, and led to this state.", "Occupations of the d shells' natural orbitals, out of 1 for each spin, with U = 1.4 eV on Ti: Ti3, 0.27, 0.26, 0.18, 0.17, 0.15 in both spins; Ti2, 0.27, 0.26, 0.17, 0.16 × 2 in both spins; Ti1, 0.27, 0.26, 0.17, 0.16, 0.15 in both spins.", "The band gap is indirect, from the zone-boundary point k = (0.5, 0.5, 0.5) to Γ. Both edges of the gap belong to the minority spin. The least direct gap within one spin lies at the zone-boundary point k = (0, 0.5, 0.5). Here k is in the reciprocal axes of the conventional cell.", "The crystal has moments on Cu, which has no U, and in our tests on such compounds the gap in r²SCAN+U was typically a third of HSE06's."]}, "run_times": {"relaxation_and_ground_state": ["The learned potential PET-MAD, first guess at the structure, which DFT may not use (36 atoms): 14 s on 4 vCPUs (AMD EPYC).", "r²SCAN+U single point, 7 runs (spin-polarised): from 32 s (36 atoms, 25 k-points) to 3.1 min (36 atoms, 6×6×6 k-mesh) on 16 vCPUs, summing to 9.3 min.", "r²SCAN+U relaxation (36 atoms, 98 k-points, spin-polarised, 13 steps): 14 min on 16 vCPUs (Intel Xeon).", "r²SCAN+U single point, 20 runs: from 21 s (36 atoms, 4×4×4 k-mesh, light settings) to 9.1 min (72 atoms, 48 k-points, spin-polarised) on 16 vCPUs (Intel Xeon), summing to 40 min.", "r²SCAN+U relaxation, 2 runs (spin-polarised): 5.2 min (36 atoms, 48 k-points, 14 steps) and 6.4 min (72 atoms, 24 k-points, 9 steps) on 16 vCPUs (Intel Xeon).", "r²SCAN+U single point with band energies, 3 runs (36 atoms, spin-polarised): from 49 s (3×3×3 k-mesh, bands at 17 k-points) to 4.5 min (100 k-points, bands at 51 k-points) on 16 vCPUs (Intel Xeon), summing to 9.6 min.", "r²SCAN+U+SOC single point with band energies (36 atoms, 3×3×3 k-mesh, bands at 17 k-points): 4.6 min on 16 vCPUs (Intel Xeon).", "Together these used 24 vCPU-hours."]}}